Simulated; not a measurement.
{"formula": "KNaSO4", "space_group": "P3m1", "property": "lattice thermal conductivity", "of": {"temperature_K": 300}, "method": {"name": "harmonic phonons by finite displacements in r²SCAN", "program": "Our DFT code for the forces and phonopy 4.13 for the interpolation, with our own scripts for the force constants and sums", "known_error": "In our tests of r²SCAN, 11 of 136 crystals with a measured structure had an imaginary mode, and in 7 crystals whose lowest mode was at 20i to 73i cm⁻¹, VASP's lay within 9 cm⁻¹ of it."}, "notes": ["The remaining notes are on the crystal's structure and ground state.", "The gap in r²SCAN is typically 20 to 30% too narrow, by our tests."], "caution": "Some of these results are doubtful; see the notes after them.", "values": {"conductivity_W_per_m_K": null}, "structure": {"cell": {"a": 5.581, "c": 7.16}, "sites": [["K", "1a", 0, 0, 0], ["K", "1b", "1/3", "2/3", 0.3328], ["Na", "1a", 0, 0, 0.4988], ["Na", "1c", "2/3", "1/3", 0.7011], ["S", "1b", "1/3", "2/3", 0.7718], ["S", "1c", "2/3", "1/3", 0.2258], ["O", "1b", "1/3", "2/3", 0.9756], ["O", "1c", "2/3", "1/3", 0.0205], ["O", "3d", 0.1891, 0.8109, 0.6981], ["O", "3d", 0.8107, 0.1893, 0.2984]], "relaxed_in": "r²SCAN", "starting_structure": "a calculated one from the Materials Project"}, "ground_state": {"method": "r²SCAN", "program": "our DFT code", "energy_above_hull_meV_per_atom": 14, "magnetic_order": "none"}, "notes_on_the_results": {"notes": ["No conductivity was calculated, since the Boltzmann equation needs every phonon to be real.", "There are imaginary modes at 4 of the 4 wavevectors that were calculated. The lowest calculated mode is 111i cm⁻¹ at Γ. It has 100% of its kinetic energy on O, and moves the atoms mostly perpendicular to c. O moves furthest. So the crystal would distort at 0 K, unless zero-point motion prevents it. Heat can make such a structure stable, which harmonic phonons can't show."]}, "run_times": {"this_property": ["Our DFT code, r²SCAN single point, 25 runs (14 atoms, 4×4×4 k-mesh): 12 to 18 s each on 4 vCPUs (AMD EPYC), summing to 6.0 min.", "Our DFT code, r²SCAN single point, 64 runs (28 atoms, 32 k-points): 6 to 13 s each on 16 vCPUs (AMD EPYC), summing to 10 min.", "Our DFT code, r²SCAN DFPT permittivity and Born charges with their ground state (14 atoms, 4×4×4 k-mesh, further k-points of its own for the field's response): 8 s on 16 vCPUs (AMD EPYC).", "phonopy, phonon spectrum and thermal properties from given force constants (14 atoms): 4 s on 4 vCPUs (AMD EPYC).", "phonopy, phonon density of states from given force constants (14 atoms): 3 s on 4 vCPUs (AMD EPYC).", "Together these used 3.2 vCPU-hours."]}}